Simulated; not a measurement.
{"formula": "Pd2Cu3Ag2", "space_group": "C2/m", "property": "plasma frequency and Fermi velocity", "method": {"name": "r²SCAN", "program": "The DFT code and BoltzTraP2 26.3.1", "known_error": "In our tests on 28 metals, its plasma frequencies missed the measured ones by 13% in the median and were mostly too high, most of all in the magnets Fe and FeSn, at 1.7 and 2.6 times the measured."}, "notes": ["BoltzTraP2 interpolated the bands from 4337 irreducible k-points. The sums over the Fermi surface are at 300 K, without spin–orbit coupling. The plasma frequency is Drude's, unscreened. All electrons are taken to have one mean free path λ, which isn't calculated. Correlations that make electrons heavier are left out."], "values": {"plasma_frequency_eV": 6.06, "rms_fermi_velocity_1e5_m_per_s": 8.37, "resistivity_times_mean_free_path_1e-16_ohm_m2": 11.8, "lowest_plasma_frequency_eV": 5.32, "highest_plasma_frequency_eV": 6.8, "resistivity_times_mean_free_path_along_best_axis_1e-16_ohm_m2": 10.1, "resistivity_times_mean_free_path_along_worst_axis_1e-16_ohm_m2": 14.6}, "structure": {"cell": {"a": 8.63, "b": 3.899, "c": 5.915, "beta": 95.86}, "sites": [["Pd", "4i", 0.4348, 0, 0.2577], ["Cu", "2a", 0, 0, 0], ["Cu", "4i", 0.2747, 0, 0.8683], ["Ag", "4i", 0.1454, 0, 0.4206]], "relaxed_in": "r²SCAN", "starting_structure": "a calculated one from the Alexandria database"}, "ground_state": {"method": "r²SCAN", "program": "dft", "energy_above_hull_meV_per_atom": 53, "magnetic_order": "none"}, "notes_on_the_results": {"notes": ["The plasma frequency is 6.80 eV normal to the bc plane, 5.96 along b and 5.32 along c, with a root mean square of 6.06. On their own k-mesh, these sums have 0.28 states per eV and atom at the Fermi level.", "The resistivity times λ is 10.1 × 10⁻¹⁶ Ω m² normal to the bc plane, 11.7 along b and 14.6 along c, with a harmonic mean of 11.8."]}, "run_times": {"this_property": ["r²SCAN single point with band energies, 11 runs (7 atoms, 480 k-points): from 11 s (bands at 216 k-points) to 16 s (bands at 1,084 k-points) on 16 vCPUs (AMD EPYC), summing to 2.6 min.", "BoltzTraP2, band interpolation and Boltzmann transport, 3 runs (7 atoms, 4 bands): from 12 s (216 irreducible k-points) to 17 s (1,513 irreducible k-points) on 4 vCPUs (AMD EPYC), summing to 41 s.", "BoltzTraP2, band interpolation and Boltzmann transport (7 atoms, 4 bands, 4,337 irreducible k-points): 56 s on 32 vCPUs (AMD EPYC).", "Together these used 74 vCPU-minutes."]}}